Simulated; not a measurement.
{"formula": "Ni4As3SeS4", "space_group": "R3", "property": "band gap", "method": {"name": "HSE06, without phonons or spin–orbit coupling", "program": "dft", "known_error": "In our tests HSE06 left no gap in two magnets that are measured to have one of about 1 eV or more."}, "notes": ["The calculation keeps the crystal's symmetry, so it could miss a gap that needs orbitals or charges to order, or atoms to pair.", "The remaining notes are on the crystal's structure and ground state.", "r²SCAN can give a metal moments that are too large, or that the real one lacks, and can choose the wrong order."], "caution": "Some of these results are doubtful; see the notes after them.", "structure": {"cell": {"a": 8.118, "c": 9.862}, "sites": [["Ni", "3a", 0, 0, 0], ["Ni", "9b", 0.0087, 0.509, 0.995], ["As", "9b", 0.0124, 0.2547, 0.8686], ["Se", "3a", 0, 0, 0.6091], ["S", "3a", 0, 0, 0.3806], ["S", "9b", 0.0931, 0.6815, 0.7907]], "relaxed_in": "r²SCAN", "starting_structure": "a calculated one, made by putting other elements into a structure from the Materials Project or the Crystallography Open Database and relaxing it with the learned potential PET-OMat"}, "values": {"band_gap_eV": 0.0, "sizes_of_the_largest_moments_within_atomic_spheres_μB": {"Ni": 1.26, "As": 0.13}}, "ground_state": {"method": "r²SCAN", "program": "dft", "energy_above_hull_meV_per_atom": 29, "band_gap_eV": 0.0, "magnetic_order": "ferrimagnetic", "kind_of_order_is_decided_in_this_method": false}, "notes_on_the_results": {"notes": ["It isn't counted as a half-metal in HSE06: the minority spin has a gap of 0.80 eV, but the Fermi level lies at or beyond its lower edge.", "The moments change markedly in HSE06: one on Ni is 1.26 μB and has turned over, against 0.75 μB in r²SCAN.", "The remaining notes are on the crystal's structure and ground state.", "The magnetic order is undecided, since most of the net moment is that of Ni spins, alone or in chains or layers, on which the other spins' couplings largely cancel, and no order was obtained that differs only in that these alternate.", "A non-collinear magnetic order, of which none was calculated, is likely to be lower.", "In its magnetic order, a distortion strains the crystal by up to 0.3%, which is averaged out in the structure that is given."]}, "run_times": {"this_property": ["HSE06 single point with band energies, 2 runs (12 atoms, 90 k-points, bands at 11 k-points, spin-polarised): 12 to 58 min each on 16 vCPUs (AMD EPYC).", "PBEsol+U single point, 2 runs (12 atoms, 16 k-points, spin-polarised): 7 to 9 s each on 4 vCPUs.", "PBEsol+U search for the lowest filling of the orbitals (12 atoms, 16 k-points, spin-polarised, light settings): 52 s on 4 vCPUs (Intel Xeon Platinum 8488C).", "Together these used 19 vCPU-hours."]}}